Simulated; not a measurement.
{"formula": "TiNb2O7", "space_group": "Cm", "property": "point defect", "of": {"defect": "Ti vacancy", "site": ["Ti", "2a", 0, 0, 0]}, "method": {"name": "r²SCAN supercell at one k-point, searched from several starting structures in PBEsol, corrected for its size, and set against HSE06's band edges", "program": "VASP 6.6.1, with our DFT code for the band edges and the permittivity, and pydefect 0.10.1 for the correction"}, "notes": ["Each charge's spin was chosen at a k-point that splits degenerate levels, and in PBEsol unless another came close there, so a higher one may be the true one. Only the nearest neighbours are listed, so longer bonds may be left out.", "The remaining notes are on the crystal's structure and ground state.", "The gap in r²SCAN is typically 20 to 30% too narrow, by our tests."], "caution": "Some of these results are doubtful; see the notes after them.", "structure": {"cell": {"a": 20.558, "b": 3.809, "c": 11.908, "beta": 120.61}, "sites": [["Ti", "2a", 0, 0, 0], ["Ti", "2a", 0.2161, 0, 0.728], ["Ti", "2a", 0.5937, 0, 0.725], ["Nb", "2a", 0.1106, 0, 0.3647], ["Nb", "2a", 0.1772, 0, 0.9891], ["Nb", "2a", 0.2931, 0, 0.3643], ["Nb", "2a", 0.3684, 0, 0.9897], ["Nb", "2a", 0.4126, 0, 0.7351], ["Nb", "2a", 0.4772, 0, 0.3646], ["O", "2a", 0.0013, 0, 0.3614], ["O", "2a", 0.0431, 0, 0.1683], ["O", "2a", 0.0839, 0, 0.9817], ["O", "2a", 0.1198, 0, 0.7646], ["O", "2a", 0.1669, 0, 0.5494], ["O", "2a", 0.193, 0, 0.3443], ["O", "2a", 0.2432, 0, 0.163], ["O", "2a", 0.2675, 0, 0.9433], ["O", "2a", 0.3165, 0, 0.7797], ["O", "2a", 0.3437, 0, 0.5578], ["O", "2a", 0.3922, 0, 0.3744], ["O", "2a", 0.4184, 0, 0.17], ["O", "2a", 0.4667, 0, 0.9569], ["O", "2a", 0.5035, 0, 0.7405], ["O", "2a", 0.5424, 0, 0.5525], ["O", "2a", 0.5832, 0, 0.3574], ["O", "2a", 0.6654, 0, 0.9398], ["O", "2a", 0.6946, 0, 0.7358], ["O", "2a", 0.7924, 0, 0.356], ["O", "2a", 0.8907, 0, 0.9834], ["O", "2a", 0.9214, 0, 0.7829]], "relaxed_in": "r²SCAN", "starting_structure": "a calculated one from the Materials Project"}, "values": {"stable_charges": null, "transition_levels": null, "formation_energy_with_fermi_level_at_valence_band_top_eV": null, "formation_energy_with_fermi_level_in_mid_gap_eV": null}, "ground_state": {"method": "r²SCAN", "program": "our DFT code", "energy_above_hull_meV_per_atom": 9, "magnetic_order": "none"}, "notes_on_the_results": {"notes": ["By its imaginary polar vibration the perfect crystal would distort at 0 K, and these numbers are for the undistorted form.", "Charges from +2 to −4 were calculated, in a supercell of 90 atoms whose images lie 11.4 Å apart. There, at one mean-value k-point, away from Γ, VASP relaxed 59 defect structures with PBEsol, and then, with r²SCAN, the best at each charge that the defect held. A relaxation stops, often at its first step in the second functional, once it is predicted to gain under 4 meV more in the first or 8 meV in the second, and that gain is counted. One that runs out of steps may have up to 50 meV left. The size correction (after Kumagai and Oba) uses a static permittivity taken as 39 to over 200 by axis. In our DFT code's perturbation theory with r²SCAN a polar vibration is imaginary, at 133i cm⁻¹, so the crystal has no static permittivity of its own, and that vibration is taken as real and very soft. Of three sites it is on the one that is lowest at a charge of −4, by 0.15 and 0.33 eV in PBEsol. Its other charges were started only there, and on another site its levels may differ.", "The band edges are HSE06's, by our DFT code, 3.5 eV apart. Aligned by the mean electrostatic potential, HSE06's valence-band top lies 0.67 eV below r²SCAN's, and its conduction-band bottom 0.37 eV above r²SCAN's, whose gap is 2.49 eV with the supercell's settings. Unless it is said below, a deep level stays put while those edges move, so its depth changes by that edge's shift.", "The defect's levels aren't settled, since at a charge of 0 a run didn't finish or didn't settle.", "The study goes on without counting those runs of the defect, so none of the numbers below is settled. As the Fermi level rises through the gap, the defect's charge goes from +2 to +1, then 0, then −1, then −4. (+2/+1) lies 0.48 eV above the valence-band top and 3.05 eV below the conduction-band bottom. (+1/0) lies 0.83 eV above the valence-band top and 2.71 eV below the conduction-band bottom. (0/−1) lies 1.90 eV above the valence-band top and 1.64 eV below the conduction-band bottom. (−1/−4) lies 1.95 eV above the valence-band top and 1.58 eV below the conduction-band bottom. It takes more than one electron at once (negative U), and there the charge −2 lies 0.32 eV higher and −3 lies 1.05 eV higher with its hole self-trapped (and its self-interaction taken out).", "At a charge of −4, its 4 nearest O (at first 1.73 to 2.00 Å away) move about 0.05 Å outwards. At a charge of −1, with one unpaired electron and 93% of the atoms' spin on two O, one O atom nearby moves 2.4 Å, and then has 1 O at 1.34 Å. At a charge of 0, with two unpaired electrons and 96% of the atoms' spin on two O, one O atom nearby moves 1.3 Å, and then has 1 O at 1.21 Å. At a charge of +1, with one unpaired electron and 89% of the atoms' spin on two O, one O atom nearby moves 2.0 Å, into the empty site, and then has 2 O at 1.28 to 1.46 Å. At a charge of +2, one O atom nearby moves 1.3 Å towards the site, and then has 1 O at 1.30 Å, while one other O atom moves 1.3 Å towards the site.", "Formation energy, not settled: 3.74 eV with the Fermi level in mid-gap (2.43 eV at the valence-band top and −2.64 eV at the conduction-band bottom), under the conditions of growth that favour the defect most, with a chemical potential, counted from the element at 0 K, of −7.78 eV for Ti, in equilibrium with O₂ gas at 1000 K and 1 bar and solid TiO₂ from the Materials Project. Under the conditions that favour it least, it costs 3.97 eV more. Where the energy is below zero, the defect would form until it had moved the Fermi level. These energies put the crystal 9 meV per atom above its competing phases of other formulas, which is within the functional's error, so it is taken as level with them, which narrows the chemical potentials' range or fixes them.", "At a charge of −1 the defect can capture a hole from the valence-band top, which frees 1.90 eV. Its luminescence isn't settled, since with the atoms held the charge of 0 didn't stay on the defect, so these numbers are only for information. The atoms then move, by 6.8 amu^½ Å in mass-weighted distance, and give 1.41 eV to phonons, so the emission peaks at 0.48 eV. Of that relaxation, 0.19 eV is the correction for the cell's size, mostly for the ions' polarisation beyond it. The motion and its forces are only those within the cell. By the forces that set off that motion, the phonons' mean energy is 26 meV, and so the Huang–Rhys factor is 55. That makes the band 0.45 eV wide at half its height in the cold, and 0.66 eV at 300 K. The two states' parabolas cross 0.04 eV up, which is the classical barrier to capture without light. Any error in HSE06's gap passes into these energies.", "At a charge of 0 at least one starting structure didn't settle, or rearranged the whole cell, and is left out. At a charge of −2 or above, the vacancy's holes can bond the anions around it in many ways. So further starting structures brought those anions together, or moved one towards the empty site. The most promising new structures, if any, were also relaxed in r²SCAN, and count where it finds them clearly lower. A still lower one isn't ruled out.", "Another form of this crystal is 4 meV per atom lower, so this one may be unstable to a distortion that this supercell can't hold."], "on_the_method": {"known_error": "This sort of defect wasn't checked systematically, but donors' levels deeper than 0.1 eV were 0.4 eV from measured ones on average, and anion vacancies' 0.6 eV; formation energies were 0.5 eV off for Schottky and Frenkel pairs, nearly all in halides, and a like calculation of neutral oxygen vacancies was 0.8 eV off."}}, "run_times": {"this_property": ["Our DFT code, r²SCAN single point (30 atoms, 24 k-points): 22 s on 4 vCPUs (AMD EPYC).", "Our DFT code, HSE06 single point with band energies (30 atoms, 24 k-points, bands at 4 k-points): 5.1 min on 16 vCPUs (AMD EPYC).", "Our DFT code, r²SCAN single point with band energies (30 atoms, 48 k-points, bands at 4 k-points): 14 s on 16 vCPUs (AMD EPYC).", "Our DFT code, r²SCAN DFPT Γ-point phonons, permittivity and Born charges with their ground state (30 atoms, 40 k-points, further k-points of its own for the field's response): 2.7 min on 16 vCPUs (AMD EPYC).", "pydefect, finite-size charge corrections, 56 runs: 2 to 5 s each on 4 vCPUs (Intel Xeon), summing to 2.3 min.", "Its runs, timed or not, include those on the perfect crystal, and any on an element, but not those behind its hull of competing phases."]}}